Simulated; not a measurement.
{"formula": "SrMg6In2", "space_group": "P4/mmm", "property": "plasma frequency and Fermi velocity", "method": {"name": "r²SCAN", "program": "The DFT code and BoltzTraP2 26.3.1", "known_error": "In our tests on 28 metals, its plasma frequencies missed the measured ones by 13% in the median and were mostly too high, most of all in the magnets Fe and FeSn, at 1.7 and 2.6 times the measured."}, "notes": ["BoltzTraP2 interpolated the bands from 1470 irreducible k-points. The sums over the Fermi surface are at 300 K, without spin–orbit coupling. The plasma frequency is Drude's, unscreened. All electrons are taken to have one mean free path λ, which isn't calculated. Correlations that make electrons heavier are left out."], "values": {"plasma_frequency_eV": 5.44, "rms_fermi_velocity_1e5_m_per_s": 8.74, "resistivity_times_mean_free_path_1e-16_ohm_m2": 15.1, "lowest_plasma_frequency_eV": 5.29, "highest_plasma_frequency_eV": 5.72, "resistivity_times_mean_free_path_along_best_axis_1e-16_ohm_m2": 13.8, "resistivity_times_mean_free_path_along_worst_axis_1e-16_ohm_m2": 15.9}, "structure": {"cell": {"a": 4.725, "c": 10.398}, "sites": [["Sr", "1a", 0, 0, 0], ["Mg", "1b", 0, 0, 0.5], ["Mg", "1d", 0.5, 0.5, 0.5], ["Mg", "4i", 0, 0.5, 0.2986], ["In", "2h", 0.5, 0.5, 0.1367]], "relaxed_in": "r²SCAN", "starting_structure": "a calculated one from the Alexandria database"}, "ground_state": {"method": "r²SCAN", "program": "dft", "energy_above_hull_meV_per_atom": 14, "magnetic_order": "none"}, "notes_on_the_results": {"notes": ["The plasma frequency is 5.29 eV in the ab plane and 5.72 along c, with a root mean square of 5.44. On their own k-mesh, these sums have 0.38 states per eV and atom at the Fermi level.", "The resistivity times λ is 15.9 × 10⁻¹⁶ Ω m² in the ab plane and 13.8 along c, with a harmonic mean of 15.1."]}, "run_times": {"this_property": ["r²SCAN single point with band energies (9 atoms, 196 k-points, bands at 40 k-points): 18 s on 4 vCPUs (AMD EPYC).", "r²SCAN single point with band energies, 8 runs (9 atoms, 196 k-points): from 7 s (bands at 105 k-points) to 26 s (bands at 1,470 k-points) on 16 vCPUs (AMD EPYC), summing to 1.9 min.", "BoltzTraP2, band interpolation and Boltzmann transport, 5 runs (9 atoms, 7 bands): from 8 s (40 irreducible k-points) to 26 s (1,470 irreducible k-points) on 4 vCPUs (AMD EPYC), summing to 64 s.", "Together these used 35 vCPU-minutes."]}}